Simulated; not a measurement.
{"formula": "MgAl2O4", "space_group": "Fd-3m", "property": "sound speeds, the Debye temperature, and rough estimates of the thermal conductivity", "method": {"name": "Christoffel's equation for sound, starting from the crystal as relaxed in AM05", "program": "VASP 6.6.1", "run_in": "AM05", "by_quantity": ["Debye temperature, longitudinal speed of sound, transverse speed of sound: AM05, from the elastic constants"], "in_general": "The elastic constants, from strained cells in the ground state's own method, give the speeds and the Debye temperature. Cahill's model gives the conductivity of a glass, and Slack's formula a rough one for the crystal, with no scattering calculated and the anharmonicity guessed from Poisson's ratio. In our test on 51 measured crystals, with r²SCAN's elastic constants, Slack's was typically off by a factor of 2.6, either way. The ground state's own program gives the stresses. Our own scripts fit the elastic constants to them, and apply the published formulas."}, "structure": {"origin_choice": 2, "cell": {"a": 8.115}, "sites": [["Mg", "8a", 0.125, 0.125, 0.125], ["Al", "16d", 0.5, 0.5, 0.5], ["O", "32e", 0.2636, 0.2636, 0.2636]], "relaxed_in": "AM05", "starting_structure": "a measured one from the Crystallography Open Database"}, "values": {"longitudinal_sound_speed_of_a_polycrystal_in_km/s": 9.5, "shear_sound_speed_of_a_polycrystal_in_km/s": 5.28, "Debye_mean_of_the_sound_speeds_in_km/s": 5.79, "highest_sound_speed_in_any_direction_in_km/s": 10.34, "lowest_sound_speed_in_any_direction_in_km/s": 4.01, "acoustic_impedance_of_a_polycrystal_in_MRayl": 33.6, "Debye_temperature_from_the_elastic_constants_in_K": 813, "least_lattice_thermal_conductivity_at_300_K_by_Cahill's_model_in_W/(m_K)": 1.64, "lattice_thermal_conductivity_at_300_K_by_Slack's_formula_in_W/(m_K)": 15.7}, "notes_on_the_results": {"notes": ["Sound, from the elastic constants by VASP's AM05: in a polycrystal 9.50 km/s lengthwise and 5.28 in shear, from a bulk modulus of 187 GPa, a shear modulus of 98.7 GPa and a density of 3.54 g/cm³. Its acoustic impedance is 33.6 MRayl.", "The three waves' speeds in km/s are 8.63, 6.35 and 6.35 along a. Over all directions they range from 4.01 to 10.34.", "Debye temperature: 813 K, from a mean speed of 5.79 km/s, which is over the single crystal's directions and weights the slowest waves most.", "Cahill's model gives 1.64 W/(m K) at 300 K for the conductivity that its lattice would have as a glass, which is roughly the least that it could have.", "Slack's formula gives 16 W/(m K) at 300 K, for 14 atoms in the primitive cell and a Grüneisen parameter of 1.63, which is only guessed from Poisson's ratio, 0.28. No scattering of phonons was calculated."]}, "run_times": {"this_calculation": ["The learned potential PET-OMat, finite-difference Hessian to precondition DFT's relaxation, 3 runs (14 atoms): 9 to 10 s each on 4 vCPUs (AMD EPYC), summing to 29 s.", "VASP, AM05 relaxation in a fixed cell for the elastic constants, 3 runs (14 atoms, 5×5×5 k-mesh): from 25 s (2 steps) to 89 s (3 steps) on 16 vCPUs (AMD EPYC), summing to 3.0 min.", "Together these used 49 vCPU-minutes."]}}